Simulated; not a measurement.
{"formula": "RhPd6Au", "space_group": "P4/mmm", "property": "Bader charges", "method": {"name": "r²SCAN, with Bader's analysis of the density", "program": "our DFT code", "known_error": "In our tests on over 100 crystals, our DFT code's and VASP's mean charges of an element differed by 0.01 e in the median, and by about 0.3 e at most, in perchlorates, where our DFT code's match a calculation with all the electrons."}, "notes": ["Sites are numbered by element in the order of the structure's list, and are given only where an element's atoms differ by 0.05 e or more.", "A Bader charge is not an oxidation state: in a salt it's usually smaller, and in an alloy it also counts how the atoms share the space.", "Our own script averages the atoms' charges, and gives any maximum of the density on a bond between two like atoms of a non-metal or metalloid to those atoms.", "Electrons between the atoms, as in an electride, count as an atom's unless the density has a maximum there.", "The values leave out spin–orbit coupling.", "The remaining notes are on the crystal's structure and ground state.", "The magnetic orders were compared without spin–orbit coupling, which is strong on Rh, and can change which is lowest.", "r²SCAN can give a metal moments that are too large, or that the real one lacks, and can choose the wrong order."], "values": {"mean_charges_e": {"Rh": 0.16, "Pd": 0.0, "Au": -0.19}, "charges_of_unlike_sites_e": {"Pd1": -0.02, "Pd2": 0.04, "Pd3": 0.0}, "mean_basin_volumes_Å3": {"Rh": 14.7, "Pd": 14.9, "Au": 17.3}}, "structure": {"cell": {"a": 3.925, "c": 7.886}, "sites": [["Rh", "1a", 0, 0, 0], ["Pd", "1c", 0.5, 0.5, 0], ["Pd", "1d", 0.5, 0.5, 0.5], ["Pd", "4i", 0, 0.5, 0.2424], ["Au", "1b", 0, 0, 0.5]], "relaxed_in": "r²SCAN", "starting_structure": "a calculated one from the Alexandria database"}, "ground_state": {"method": "r²SCAN", "program": "our DFT code", "energy_above_hull_meV_per_atom": 29, "magnetic_order": "ferromagnetic"}, "run_times": {"this_property": ["Our DFT code, r²SCAN single point with Bader charges (8 atoms, 784 k-points, spin-polarised): 73 s on 4 vCPUs (AMD EPYC)."]}}